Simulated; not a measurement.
{"formula": "Ge3N4", "space_group": "Fd-3m", "property": "relaxed structure and ground state", "method": {"name": "revPBE+D3", "program": "dft", "in_general": "The crystal is relaxed with density functional theory in a plane-wave PAW code, using revPBE+D3, with spin. That is revPBE, a GGA functional, with the D3(BJ) correction for dispersion forces. DFT starts from a learned potential's guess (PET-MAD or PET-OMat) where that lies near the starting structure, and from the starting structure too where the guess goes far. A few collinear magnetic orders are tried wherever a moment survives, and the relaxation keeps the starting symmetry unless such an order lowers it. All this is at 0 K, for perfectly ordered crystals, without zero-point energy, spin–orbit coupling or a Hubbard U."}, "values": {"volume_Å3_per_atom": 9.99, "density_g_per_cm3": 6.51, "formation_energy_eV_per_atom": -0.05, "band_gap_eV": 2.23, "least_direct_gap_eV": 2.25, "magnetic_order": "none"}, "structure": {"origin_choice": 2, "cell": {"a": 8.238}, "sites": [["Ge", "8a", 0.125, 0.125, 0.125], ["Ge", "16d", 0.5, 0.5, 0.5], ["N", "32e", 0.2579, 0.2579, 0.2579]], "relaxed_in": "revPBE+D3", "starting_structure": "a calculated one from the Materials Project", "before_relaxation": {"space_group": "Fd-3m", "origin_choice": 2, "cell": {"a": 8.312}, "sites": [["Ge", "8a", 0.125, 0.125, 0.125], ["Ge", "16d", 0.5, 0.5, 0.5], ["N", "32e", 0.2582, 0.2582, 0.2582]]}}, "notes_on_the_results": {"notes": ["Relaxed Ge₃N₄: space group Fd-3m, 14 atoms in the primitive cell, 9.99 Å³ per atom, 6.51 g/cm³", "Neighbours: Ge1 has 4 N at 1.90 Å [GeN₄ tetrahedron]. Ge2 has 6 N at 2.00 Å [GeN₆ octahedron, angles 86 to 94°]. N has 4 Ge (1 at 1.90 and 3 at 2.00 Å). The shortest Ge–Ge distance is 2.91 Å.", "Formation energy: −0.050 eV per atom, from Ge (space group Fd-3m) and N₂ molecules.", "Magnetism: no moments survive from a start with parallel spins.", "Band gap (revPBE+D3): 2.23 eV, indirect, from a point near k = (0.56, 0.56, 0) to Γ. The least direct gap is 2.25 eV, at Γ. Here k is in the reciprocal axes of the conventional cell."]}, "run_times": {"this_calculation": ["revPBE+D3 single point, 2 runs (14 atoms): 4 s (7×7×7 k-mesh) and 7 s (4×4×4 k-mesh, spin-polarised) on 4 vCPUs (AMD EPYC).", "revPBE+D3 relaxation (14 atoms, 4×4×4 k-mesh, 4 steps): 18 s on 4 vCPUs (AMD EPYC).", "revPBE+D3 single point with band energies, 2 runs (14 atoms, 4×4×4 k-mesh): 3 s (bands at 9 k-points) and 10 s (bands at 33 k-points) on 4 vCPUs (AMD EPYC).", "s-dftd3, D3 dispersion energies at several volumes (14 atoms): 1 s on 4 vCPUs (AMD EPYC).", "Together these used 2.9 vCPU-minutes."]}}